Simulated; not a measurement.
{"formula": "RbV3O8", "space_group": "P2_1/m", "property": "refractive index and optical absorption", "method": {"name": "r²SCAN by independent particles, moved to HSE06's gap, without excitons, local fields, phonons or spin–orbit coupling", "program": "dft", "known_error": "In our tests on 54 crystals with direct gaps over 1.2 eV, it missed the refractive index measured below the gap by 3% on average, while Abbe numbers were about a quarter too high, and absorption near the edge was often only half the measured."}, "notes": ["The onsets share the error of HSE06's gap. In our tests on 25 oxides of early transition metals to which it gave 2 to 4 eV, HSE06 missed the measured gap, mostly an edge of absorption, by 0.4 eV on average, and was usually too wide.", "Coordinates of k are in the reciprocal axes of the conventional cell.", "The remaining notes are on the crystal's structure and ground state.", "In our tests on thirteen oxides of pentavalent V, the gap in r²SCAN was from 13% narrower than the measured one to 30% wider, and more often wider."], "caution": "The crystal's structure or ground state is in some doubt; see the notes after the results.", "structure": {"cell": {"a": 5.01, "b": 8.426, "c": 7.934, "beta": 97.01}, "sites": [["Rb", "2e", 0.0571, 0.25, 0.4391], ["V", "2e", 0.0768, 0.25, 0.9296], ["V", "4f", 0.4386, 0.5548, 0.1814], ["O", "2e", 0.4189, 0.25, 0.749], ["O", "2e", 0.8871, 0.25, 0.0759], ["O", "4f", 0.1138, 0.6006, 0.2237], ["O", "4f", 0.3186, 0.088, 0.9949], ["O", "4f", 0.435, 0.5627, 0.6729]], "relaxed_in": "r²SCAN", "starting_structure": "a calculated one from the Materials Project"}, "values": {"refractive_index_at_long_wavelengths": 2.13, "electronic_permittivity": 4.52, "refractive_index_at_589_nm": 2.22, "refractive_index_at_589_nm_by_polarisation": {"at 8° from c": 2.09, "along b": 2.27, "nearly perpendicular to the bc plane": 2.3}, "birefringence_at_long_wavelengths": 0.162, "birefringence_at_589_nm": 0.213, "abbe_number": 15, "onset_of_direct_absorption_at_1_per_μm_eV": 3.61, "onset_above_band_gap_eV": 0.15, "onset_of_direct_absorption_at_10_per_μm_eV": 3.66, "direct_absorption_at_589_nm_per_μm": 0, "efficiency_of_an_ideal_solar_cell_0.5_μm_thick_by_direct_absorption_percent": 0.8}, "ground_state": {"method": "r²SCAN", "program": "dft", "energy_above_hull_meV_per_atom": 0, "magnetic_order": "none"}, "notes_on_the_results": {"notes": ["Every transition is moved up by 1.14 eV, which makes the least direct gap 3.61 eV, as in HSE06. The band gap in HSE06 is 3.46 eV, and without phonons nothing is absorbed between the two.", "The transition across r²SCAN's least direct gap, at a point near k = (0.36, 0, 0), is weak: its Kane energy 2|p|²/m is 0.12 eV, as a mean over polarisations. The first transition at that point whose mean Kane energy is 1 eV or more lies 2.07 eV higher. But absorption is strong just above that gap, so the transition across the least direct gap doesn't describe the edge.", "Some polarisation reaches 1 per μm at 3.61 eV, and at 4.01 eV all of them do, a spread of 0.40 eV. The first polarisation lies along b and the last at 14° from c, 90° apart.", "Up to 11 eV, the mean ε₂, smoothed, has peaks of 3.8 at 4.5 eV, 5.5 at 6.2 eV and 5.7 at 8.3 eV.", "The remaining notes are on the crystal's structure and ground state.", "Learned potentials relaxed some other structures of this formula and put them higher, and DFT didn't calculate them, so one may still be lower."]}, "run_times": {"this_property": ["HSE06 single point with band energies (24 atoms, 36 k-points, bands at 7 k-points): 40 s on 16 vCPUs (AMD EPYC).", "r²SCAN single point with independent-particle optics, 2 runs (24 atoms, 60 k-points): 41 s (1 k-point for the optics, 65 empty bands) and 10 min (102 empty bands) on 4 vCPUs (AMD EPYC).", "Together these used 55 vCPU-minutes."]}}